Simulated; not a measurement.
{"formula": "Ce2PmHoN4", "space_group": "P2/m", "property": "band gap", "method": {"name": "HSE06, without phonons or spin–orbit coupling", "program": "our DFT code", "known_error": "In our tests HSE06 left no gap in two magnets that are measured to have one of about 1 eV or more."}, "notes": ["The calculation keeps the crystal's symmetry, so it could miss a gap that needs orbitals or charges to order, or atoms to pair.", "The remaining notes are on the crystal's structure and ground state.", "Pm and Ho are calculated as trivalent, with their 4f electrons held in the core, so those moments and levels are left out. Their PAW files are pslibrary's, regenerated with an added f projector that was set by agreement with VASP.", "r²SCAN leaves the 4f electron of trivalent Ce at the Fermi level, which can make an insulator a metal. A partly filled 4f shell has several states in r²SCAN, and a calculation can end in one that is up to 0.1 eV per atom above the lowest.", "r²SCAN can give a metal moments that are too large, or that the real one lacks, and can choose the wrong order."], "structure": {"cell": {"a": 6.151, "b": 3.548, "c": 6.154, "beta": 109.38}, "sites": [["Ce", "1a", 0, 0, 0], ["Ce", "1f", 0, 0.5, 0.5], ["Pm", "1e", 0.5, 0.5, 0], ["Ho", "1g", 0.5, 0, 0.5], ["N", "2m", 0.247, 0, 0.7408], ["N", "2n", 0.2526, 0.5, 0.2587]], "relaxed_in": "r²SCAN", "starting_structure": "a calculated one from the Alexandria database"}, "values": {"band_gap_eV": 0.0, "sizes_of_the_largest_moments_within_atomic_spheres_μB": {"Ce": 0.89}}, "ground_state": {"method": "r²SCAN", "program": "our DFT code", "energy_above_hull_meV_per_atom": 19, "band_gap_eV": 0.0, "magnetic_order_without_the_4f_moments_of_Pm_and_Ho": "antiferromagnetic"}, "run_times": {"this_property": ["Our DFT code, HSE06 single point with band energies, 2 runs (16 atoms, 70 k-points, bands at 10 k-points, spin-polarised): 43 to 47 min each on 16 vCPUs (Intel Xeon).", "Our DFT code, PBEsol+U single point, 2 runs (16 atoms, 8 k-points, spin-polarised): 21 s to 2.1 min each on 4 vCPUs (Intel Xeon).", "Our DFT code, PBEsol+U search for the lowest filling of the orbitals (16 atoms, 8 k-points, spin-polarised, light settings): 50 s on 4 vCPUs (Intel Xeon).", "Together these used 24 vCPU-hours."]}}